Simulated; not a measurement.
{"material": "amorphous SiO₂/largely crystalline HfO₂ with an oxide layer of 75% Lu and 25% Ga", "family": "dipole layers between amorphous silica and largely crystalline hafnia", "design": {"dopant": "Ga", "codopant": "Lu", "share": 75}, "added_cations_1e14_per_cm2": {"Ga": 1.81, "Lu": 5.44}, "method": "Learned potentials made this structure. NEP89 quenched the two films, and PET-MAD relaxed them, and then, with every mass set to 25 u, melted the middle of the stack at 5000 K, held it at 3200 K for 4.5 ps, cooled it to 1400 K in 9 ps and then to 100 K, and relaxed it. r²SCAN at 500 eV (PAW, Γ point, dipole correction) then relaxed it for up to 12 steps, towards 0.12 eV/Å. Atoms tagged 0 stayed where the potentials put them, and those tagged 2 moved as one body. The undoped stacks' and crystalline oxides' values were calculated beforehand in the DFT code, with the same PAW files. A threshold shift is the vacuum step of a blank, which is the same stack with a layer of HfO₂, less this stack's.", "check_against_measurements": "This method missed its check: for six elements, differences between mean shifts were 0.32 V off, where 0.25 was allowed and predicting no change gives 0.44. That supports a large change's direction, and not its size. The other quantities are unchecked. No measured shift was compared for Ga. No measured shift was compared for Lu.", "limits": "There is no silicon channel, gate metal or fixed charge, and the layer was put at the interface by hand. The potentials have no explicit long-range electrostatics. PET-MAD's energies favour large dipoles more than r²SCAN's do, so it probably exaggerates differences between layers. The slab's free faces can set its gap. The melt's height is fixed by an assumed volume for each oxide, which the added thickness mostly repeats.", "note": "This is one small glass. Its step scatters from glass to glass by 0.6 to 1.2 V, depending on the layer, so only the mean of many is a prediction. A state's shares are as the DFT code divides it among the atoms, and another division would give other shares.", "zero_of_the_shifts": "The blank only adds HfO₂ to HfO₂, which should shift nothing, yet its vacuum step lies 0.26 ± 0.05 V from that of the stack with no layer, for an unknown cause. So the zero of these shifts is unsure by about that much, and those from the blank were mostly more negative than the measured ones. This layer's mean shift is negative from the blank and positive from the stack with no layer, so the calculation doesn't show which way it moves a threshold.", "threshold_shift_of_all_cells_V": {"mean": -0.138, "standard_error": 0.07, "cells": 128, "mean_from_the_stack_with_no_layer": 0.127}, "r2SCAN": {"vacuum_step_hafnia_less_silica_eV": -2.12, "slab_gap_eV": 4.125, "highest_filled_state_shares": {"O": 0.87, "Si": 0.0, "Hf": 0.02, "Lu": 0.1, "Ga": 0.0}, "lowest_empty_state_shares": {"O": 0.39, "Si": 0.0, "Hf": 0.61, "Lu": 0.0, "Ga": 0.0}, "threshold_shift_V": 0.176, "largest_force_left_eV_per_angstrom": 0.072, "dopants": {"Ga": {"effective_coordination_number": 3.78, "oxygen_bond_angstrom": 1.847, "share_of_its_oxygens_on_Si": 0.29, "share_of_its_oxygens_on_Hf": 0.57}, "Lu": {"effective_coordination_number": 5.05, "oxygen_bond_angstrom": 2.186, "share_of_its_oxygens_on_Si": 0.35, "share_of_its_oxygens_on_Hf": 0.61}}, "Si_O_Si_bridges": 43, "oxygens_on_one_Si": 10, "O_O_bonds": 0}, "structure_from_the_learned_potentials": {"cell_angstrom": [10.5, 10.5, 29.0], "elements": "O O O O O Si Si O Si Si Si Si O O O O O O Si O O O Si O Si Si O Si Si O O O O O O Si O O O O Si O O O O Si Si Si O O O Si Si Si O O O O O O O Si O O O Si O O Si Si O O Hf Hf O Hf Hf O Hf O O O O O Hf O O O O Hf O O Hf Hf Hf Hf Hf O Hf O O Hf Hf O O O O O O O O Hf O O Hf O Hf O O O O O Hf O O Hf O O O O O Hf O O O O Hf O Hf O O O Hf O Lu Lu Lu Lu O Ga O Lu O O O O Lu O Ga O O O O O", "tags": "11100010101011010011110001001100010111001110101101010011110111000111000021212112221112111112212111112221211122222222222121111112212221112112122211111111111111111111", "positions_angstrom": [[7.291, 0.581, 9.766], [1.036, 8.07, 9.315], [0.377, 3.332, 14.687], [3.056, 2.138, 5.263], [9.836, 2.84, 7.556], [6.588, 8.017, 8.513], [9.936, 9.673, 11.965], [6.633, 6.939, 7.309], [2.651, 8.223, 9.225], [5.746, 5.693, 6.821], [7.625, 3.97, 12.139], [9.728, 3.36, 6.002], [9.396, 9.65, 10.423], [2.712, 1.463, 11.026], [7.892, 8.933, 8.358], [3.418, 8.155, 10.638], [4.562, 0.267, 6.43], [6.863, 2.815, 7.496], [7.778, 6.608, 10.822], [0.799, 3.06, 12.059], [7.427, 2.441, 11.595], [6.564, 7.27, 9.928], [1.737, 2.535, 6.097], [1.404, 1.349, 7.173], [3.181, 6.99, 6.676], [0.224, 6.689, 9.656], [0.522, 5.616, 8.505], [4.098, 9.515, 7.297], [0.093, 3.96, 13.253], [3.525, 1.634, 13.54], [2.936, 9.624, 8.449], [5.341, 8.984, 8.186], [10.031, 4.957, 6.127], [9.022, 3.994, 12.94], [1.696, 6.51, 6.275], [1.096, 1.698, 11.203], [4.959, 7.822, 12.933], [2.451, 7.266, 12.894], [3.284, 7.019, 8.311], [5.412, 4.876, 8.182], [3.748, 0.921, 12.14], [0.488, 1.758, 9.693], [7.712, 4.981, 10.852], [1.871, 3.975, 6.865], [6.443, 4.441, 13.084], [6.883, 3.196, 5.901], [0.969, 6.804, 12.421], [6.548, 1.452, 15.554], [3.531, 8.483, 6.174], [8.171, 1.592, 15.275], [0.426, 2.668, 5.141], [3.569, 8.24, 12.239], [5.512, 3.273, 8.296], [0.095, 1.511, 8.129], [9.172, 6.915, 9.994], [8.729, 9.965, 12.948], [0.986, 6.124, 10.963], [0.114, 8.208, 12.424], [6.562, 4.777, 5.772], [5.311, 0.792, 11.566], [3.833, 6.183, 18.303], [8.523, 10.167, 9.169], [9.449, 0.382, 8.031], [4.343, 6.039, 6.096], [8.344, 2.953, 5.294], [6.42, 1.62, 10.658], [5.564, 2.677, 9.78], [7.578, 7.25, 12.273], [0.892, 5.282, 6.967], [4.426, 1.811, 6.054], [4.299, 2.592, 7.477], [5.72, 2.302, 5.206], [7.417, 1.76, 23.429], [0.243, 2.814, 19.694], [2.164, 0.616, 23.848], [0.514, 8.157, 19.75], [3.916, 1.766, 23.428], [5.582, 9.456, 20.211], [8.957, 0.768, 16.91], [2.161, 5.87, 23.856], [0.414, 3.02, 21.85], [9.164, 8.309, 23.798], [5.666, 6.938, 19.914], [8.949, 1.823, 18.822], [4.171, 2.869, 19.701], [5.669, 0.616, 23.852], [4.277, 5.399, 15.209], [2.183, 9.353, 20.156], [3.529, 1.104, 19.283], [7.458, 2.923, 19.658], [0.957, 1.118, 19.369], [0.412, 5.545, 22.042], [3.912, 7.02, 23.426], [2.145, 0.068, 18.174], [9.165, 9.677, 22.32], [5.842, 5.534, 18.45], [7.249, 8.304, 19.774], [0.222, 3.918, 17.865], [9.158, 5.321, 17.945], [6.964, 9.161, 17.985], [9.162, 5.868, 23.859], [0.413, 1.762, 23.429], [5.665, 9.681, 22.323], [7.457, 4.194, 18.049], [5.664, 5.872, 23.856], [1.701, 6.48, 16.732], [2.53, 3.714, 16.825], [5.905, 1.717, 19.739], [7.416, 0.294, 22.031], [5.663, 3.058, 23.803], [9.165, 3.054, 23.812], [2.163, 9.683, 22.32], [2.161, 8.311, 23.792], [0.413, 8.271, 21.839], [7.415, 7.017, 23.428], [0.413, 0.298, 22.034], [9.164, 4.427, 22.337], [7.423, 3.017, 21.85], [5.66, 8.312, 23.798], [7.83, 6.726, 18.604], [3.915, 8.272, 21.84], [3.458, 0.759, 16.799], [1.908, 5.404, 18.398], [2.15, 3.867, 19.918], [0.806, 8.99, 17.931], [7.678, 7.858, 16.597], [0.045, 6.324, 18.952], [7.419, 8.266, 21.842], [3.913, 5.544, 22.043], [5.766, 4.26, 20.232], [3.917, 0.298, 22.036], [5.664, 4.432, 22.334], [2.166, 3.057, 23.804], [4.777, 3.785, 17.968], [9.141, 4.14, 20.184], [0.47, 1.196, 16.716], [0.412, 7.019, 23.426], [2.144, 6.795, 19.968], [3.843, 7.886, 19.762], [9.163, 0.611, 23.85], [9.164, 9.04, 20.13], [7.416, 5.544, 22.042], [2.161, 4.43, 22.332], [3.916, 3.02, 21.846], [3.681, 7.194, 16.338], [3.693, 0.047, 14.892], [5.295, 0.138, 18.339], [6.872, 9.162, 13.18], [0.531, 5.57, 13.375], [1.009, 2.906, 16.281], [0.549, 0.374, 11.987], [5.894, 6.146, 13.997], [5.91, 0.116, 14.776], [3.803, 8.928, 18.052], [9.26, 6.541, 16.371], [2.498, 8.782, 15.414], [0.539, 8.113, 16.034], [3.422, 9.835, 12.608], [4.258, 3.77, 16.116], [9.128, 9.361, 16.326], [7.02, 7.866, 14.774], [5.957, 6.665, 16.764], [5.526, 2.678, 15.398], [6.793, 1.112, 17.158]]}, "structure_after_r2SCAN": {"cell_angstrom": [10.5, 10.5, 29.0], "elements": "O O O O O Si Si O Si Si Si Si O O O O O O Si O O O Si O Si Si O Si Si O O O O O O Si O O O O Si O O O O Si Si Si O O O Si Si Si O O O O O O O Si O O O Si O O Si Si O O Hf Hf O Hf Hf O Hf O O O O O Hf O O O O Hf O O Hf Hf Hf Hf Hf O Hf O O Hf Hf O O O O O O O O Hf O O Hf O Hf O O O O O Hf O O Hf O O O O O Hf O O O O Hf O Hf O O O Hf O Lu Lu Lu Lu O Ga O Lu O O O O Lu O Ga O O O O O", "tags": "11100010101011010011110001001100010111001110101101010011110111000111000021212112221112111112212111112221211122222222222121111112212221112112122211111111111111111111", "positions_angstrom": [[7.29, 0.565, 9.748], [1.035, 8.075, 9.309], [0.466, 3.388, 14.699], [3.056, 2.138, 5.263], [9.836, 2.84, 7.556], [6.588, 8.017, 8.513], [9.99, 9.68, 11.933], [6.633, 6.939, 7.309], [2.65, 8.225, 9.221], [5.746, 5.693, 6.821], [7.702, 3.924, 12.106], [9.728, 3.36, 6.002], [9.406, 9.65, 10.412], [2.76, 1.454, 11.014], [7.892, 8.933, 8.358], [3.413, 8.171, 10.638], [4.562, 0.267, 6.43], [6.863, 2.815, 7.496], [7.799, 6.559, 10.804], [0.901, 3.065, 12.06], [7.485, 2.398, 11.577], [6.593, 7.265, 9.933], [1.737, 2.535, 6.097], [1.404, 1.349, 7.173], [3.181, 6.99, 6.676], [0.254, 6.681, 9.664], [0.522, 5.616, 8.505], [4.098, 9.515, 7.297], [0.178, 3.969, 13.239], [3.62, 1.651, 13.54], [2.936, 9.624, 8.449], [5.341, 8.984, 8.186], [10.031, 4.957, 6.127], [9.117, 3.979, 12.873], [1.696, 6.51, 6.275], [1.148, 1.71, 11.184], [5.023, 7.838, 12.87], [2.492, 7.297, 12.915], [3.284, 7.019, 8.311], [5.412, 4.876, 8.182], [3.792, 0.928, 12.134], [0.509, 1.774, 9.688], [7.715, 4.934, 10.813], [1.871, 3.975, 6.865], [6.539, 4.376, 13.081], [6.883, 3.196, 5.901], [1.027, 6.816, 12.402], [6.802, 1.412, 15.489], [3.531, 8.483, 6.174], [8.417, 1.591, 15.205], [0.426, 2.668, 5.141], [3.607, 8.259, 12.235], [5.512, 3.273, 8.296], [0.095, 1.511, 8.129], [9.204, 6.888, 10.024], [8.802, 9.955, 12.943], [1.063, 6.127, 10.95], [0.172, 8.218, 12.367], [6.562, 4.777, 5.772], [5.344, 0.777, 11.549], [4.148, 6.063, 18.301], [8.529, 10.164, 9.161], [9.449, 0.382, 8.031], [4.343, 6.039, 6.096], [8.344, 2.953, 5.294], [6.443, 1.614, 10.643], [5.584, 2.683, 9.785], [7.608, 7.165, 12.28], [0.892, 5.282, 6.967], [4.426, 1.811, 6.054], [4.299, 2.592, 7.477], [5.72, 2.302, 5.206], [7.752, 1.531, 23.435], [0.58, 2.678, 19.657], [2.499, 0.387, 23.855], [0.837, 7.997, 19.742], [4.251, 1.537, 23.435], [5.907, 9.283, 20.224], [9.245, 0.715, 16.796], [2.496, 5.641, 23.863], [0.749, 2.79, 21.856], [9.499, 8.08, 23.804], [5.997, 6.778, 19.918], [9.241, 1.702, 18.715], [4.499, 2.726, 19.689], [6.004, 0.387, 23.858], [4.545, 5.396, 15.206], [2.514, 9.184, 20.163], [3.837, 0.958, 19.323], [7.796, 2.786, 19.635], [1.226, 0.956, 19.323], [0.747, 5.316, 22.048], [4.247, 6.791, 23.432], [2.483, -0.084, 18.198], [9.5, 9.448, 22.326], [6.161, 5.398, 18.445], [7.582, 8.146, 19.769], [0.528, 3.815, 17.841], [9.469, 5.24, 17.846], [7.291, 9.038, 17.999], [9.497, 5.639, 23.865], [0.748, 1.534, 23.436], [6.0, 9.452, 22.33], [7.789, 4.081, 18.042], [5.999, 5.643, 23.862], [2.01, 6.431, 16.744], [2.797, 3.663, 16.735], [6.239, 1.579, 19.683], [7.752, 0.066, 22.037], [5.998, 2.829, 23.81], [9.5, 2.825, 23.818], [2.498, 9.454, 22.326], [2.496, 8.082, 23.798], [0.748, 8.042, 21.846], [7.75, 6.788, 23.435], [0.748, 0.069, 22.04], [9.499, 4.198, 22.343], [7.758, 2.788, 21.856], [5.995, 8.083, 23.804], [8.171, 6.594, 18.595], [4.25, 8.043, 21.846], [3.805, 0.651, 16.848], [2.22, 5.28, 18.355], [2.473, 3.704, 19.886], [1.099, 8.871, 17.938], [7.939, 7.79, 16.542], [0.345, 6.187, 18.916], [7.754, 8.038, 21.848], [4.248, 5.315, 22.049], [6.097, 4.093, 20.229], [4.252, 0.069, 22.042], [5.999, 4.203, 22.34], [2.501, 2.828, 23.81], [5.046, 3.679, 17.949], [9.478, 3.92, 20.22], [0.747, 1.142, 16.599], [0.747, 6.79, 23.432], [2.453, 6.638, 19.957], [4.17, 7.717, 19.769], [9.498, 0.382, 23.856], [9.494, 8.862, 20.16], [7.751, 5.315, 22.049], [2.496, 4.201, 22.339], [4.251, 2.791, 21.853], [3.997, 7.166, 16.376], [3.912, 0.065, 14.892], [5.623, -0.003, 18.34], [6.939, 9.176, 13.136], [0.581, 5.59, 13.358], [1.264, 2.861, 16.198], [0.597, 0.379, 11.958], [6.064, 6.164, 13.874], [6.112, 0.131, 14.661], [4.122, 8.795, 18.067], [9.525, 6.484, 16.302], [2.79, 8.769, 15.453], [0.833, 8.049, 16.01], [3.462, 9.848, 12.619], [4.534, 3.75, 16.077], [9.406, 9.292, 16.257], [7.098, 7.912, 14.786], [6.266, 6.581, 16.814], [5.772, 2.629, 15.38], [7.05, 0.946, 17.052]]}, "run_times": ["melt and quench of 2 cells with the learned potential PET-MAD, 64 runs (164 atoms): 2,304 to 6,166 s each on 4 vCPUs (AMD EPYC, Intel Xeon).", "r²SCAN relaxation, 128 runs (164 atoms): 111 to 1,505 s each on 16 vCPUs (AMD EPYC, Intel Xeon).", "HSE06 single point, 4 runs (164 atoms): 470 to 1,416 s each on 16 vCPUs (AMD EPYC, Intel Xeon)."]}